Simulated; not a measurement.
{"formula": "RbZnAuSe2", "space_group": "Cmme", "property": "Mössbauer parameters", "of": {"nucleus": "197Au"}, "method": {"name": "r²SCAN+rVV10", "program": "dft", "known_error": "Those of linear gold(I) were 11 to 38% too small, and those of square-planar gold(III) up to 1.9 mm/s off, most of all where the measured one is near zero."}, "notes": ["Spin–orbit coupling is left out, which can move the gradients at and beside Au. In our tests it moved some heavy elements' by next to nothing, and Bi's in Bi₂Se₃ by over half.", "The remaining notes are on the crystal's structure and ground state.", "The gap in r²SCAN+rVV10 is typically 20 to 30% too narrow, by our tests."], "structure": {"cell": {"a": 6.135, "b": 13.395, "c": 6.544}, "sites": [["Rb", "4g", 0, 0.25, 0.2673], ["Zn", "4a", 0.25, 0, 0], ["Au", "4d", 0, 0, 0.5], ["Se", "8m", 0, 0.1084, 0.7991]], "relaxed_in": "r²SCAN+rVV10", "starting_structure": "a calculated one, made by putting other elements into a structure from the Materials Project or the Crystallography Open Database and relaxing it with the learned potential PET-OMat"}, "values": {"sites": {"Au": {"isomer_shift_mm_per_s": null, "quadrupole_splitting_mm_per_s": -5.05, "Vzz_1e21_V_per_m2": -44.5, "asymmetry": 0.65, "Vzz_axis": "towards a neighbouring Se"}}}, "ground_state": {"method": "r²SCAN+rVV10", "program": "dft", "energy_above_hull_meV_per_atom": 9, "magnetic_order": "none"}, "notes_on_the_results": {"notes": ["The parameters are for atoms at rest. Velocities are for the γ ray of 77.3 keV. The splitting has the sign of eQVzz, for the ground level's tabulated quadrupole moment Q of +547 mb (Stone, IAEA, INDC(NDS)-0833, 2021).", "At Au the isomer shift comes out as +2.06 mm/s.", "By Löwdin's projections in the DFT code, Au's d orbitals hold 9.74 electrons, and dxy + dx²−y² − (dxz + dyz)/2 − dz² is +0.20, with z along the axis of Vzz. These counts move charge from anions to cations, so they compare only between sites with like neighbours, and to about 0.03 electron. A positive imbalance makes Vzz more positive, but uneven p orbitals, which aren't counted, often outweigh it.", "The isomer shift is against a source in Pt, from the density at the nucleus by a straight line that is fitted to the measured shifts of 12 sites. It misses those by nearly a fifth of their range, so the shift isn't given as a value."]}, "run_times": {"this_property": ["r²SCAN+rVV10 single point with electric field gradients (10 atoms, 144 k-points): 23 s on 4 vCPUs (Intel Xeon).", "r²SCAN+rVV10 single point (10 atoms, 144 k-points): 33 s on 4 vCPUs (Intel Xeon).", "Together these used 3.7 vCPU-minutes."]}}